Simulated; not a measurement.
{"formula": "LaAu2Al", "space_group": "R-3m", "property": "Mössbauer parameters", "of": {"nucleus": "197Au"}, "method": {"name": "r²SCAN", "program": "dft", "known_error": "Those of linear gold(I) were 11 to 38% too small, and those of square-planar gold(III) up to 1.9 mm/s off, most of all where the measured one is near zero."}, "notes": ["Spin–orbit coupling is left out, which can move the gradients at and beside Au. In our tests it moved some heavy elements' by next to nothing, and Bi's in Bi₂Se₃ by over half.", "The line was fitted to shifts from −1.47 to +2.45 mm/s, so one outside that range may be further off."], "structure": {"cell": {"a": 4.414, "c": 16.15}, "sites": [["La", "3a", 0, 0, 0], ["Au", "6c", 0, 0, 0.2142], ["Al", "3b", 0, 0, 0.5]], "relaxed_in": "r²SCAN", "starting_structure": "a calculated one from the Alexandria database"}, "values": {"sites": {"Au": {"isomer_shift_mm_per_s": null, "quadrupole_splitting_mm_per_s": 1.25, "Vzz_1e21_V_per_m2": 11.8, "asymmetry": 0, "Vzz_axis": "along c"}}}, "ground_state": {"method": "r²SCAN", "program": "dft", "energy_above_hull_meV_per_atom": 78, "magnetic_order": "none"}, "notes_on_the_results": {"notes": ["The parameters are for atoms at rest. Velocities are for the γ ray of 77.3 keV. The splitting has the sign of eQVzz, for the ground level's tabulated quadrupole moment Q of +547 mb (Stone, IAEA, INDC(NDS)-0833, 2021).", "At Au the isomer shift comes out as +5.37 mm/s.", "By Löwdin's projections in the DFT code, Au's d orbitals hold 9.59 electrons, and dxy + dx²−y² − (dxz + dyz)/2 − dz² is −0.04, with z along the axis of Vzz. These counts move charge from anions to cations, so they compare only between sites with like neighbours, and to about 0.03 electron. A positive imbalance makes Vzz more positive, but uneven p orbitals, which aren't counted, often outweigh it.", "The isomer shift is against a source in Pt, from the density at the nucleus by a straight line that is fitted to the measured shifts of 12 sites. It misses those by nearly a fifth of their range, so the shift isn't given as a value."]}, "run_times": {"this_property": ["r²SCAN single point with electric field gradients (4 atoms, 12,800 k-points): 3.9 min on 4 vCPUs (Intel Xeon).", "r²SCAN single point with electric field gradients on a coarser k-mesh as a check (4 atoms, 5,324 k-points): 96 s on 4 vCPUs (Intel Xeon).", "r²SCAN single point (4 atoms, 2,560 k-points): 31 s on 4 vCPUs (Intel Xeon).", "Together these used 24 vCPU-minutes."]}}